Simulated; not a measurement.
{"formula": "FeAsP", "space_group": "Pmn2_1", "property": "large polarons", "method": {"name": "r²SCAN, by Fröhlich's model and Feynman's solution of it, from the band masses, the Born charges and the vibrations at Γ", "program": "dft", "known_error": "In our tests on six simple semiconductors and halides, the electrons' coupling lay within 20% of the value that follows from measurements in five (listed by Devreese, arXiv:cond-mat/0004497) and was half of it in CuCl (whose measured phonon we took from memory), and holes, edges of d or f bands and compounds of Pb, Bi or Po weren't tested."}, "notes": ["Spin–orbit coupling is left out. Where an edge is made of the levels of As, other than s levels, it can change that carrier's mass severalfold, and the other values change with the mass.", "Masses are in electron masses, at the polar phonons' energy from each band edge, and α is the Fröhlich coupling. The model leaves out short-range forces, which can trap a carrier whatever its α.", "Here k is in the reciprocal vectors of the cell that is given.", "The remaining notes are on the crystal's structure and ground state.", "r²SCAN puts the magnetic metals Cr, Fe and Co too low in energy beside many of their compounds, so one that has been made can seem unstable, most of all where that element is among its competing phases."], "caution": "Some of these results are doubtful; see the notes after them.", "structure": {"cell": {"a": 2.797, "b": 5.095, "c": 5.797}, "sites": [["Fe", "2a", 0, 0.2327, 0], ["As", "2a", 0, 0.4207, 0.3725], ["P", "2a", 0, 0.0697, 0.6404]], "relaxed_in": "r²SCAN", "starting_structure": "a calculated one from the Alexandria database"}, "values": {"electron_frohlich_coupling": 0.375, "electron_polaron_binding_meV": 18, "electron_polaron_mass_m_e": 1.4, "hole_frohlich_coupling": null, "hole_polaron_binding_meV": null, "hole_polaron_mass_m_e": null, "mean_longitudinal_polar_phonon_meV": 47}, "ground_state": {"method": "r²SCAN", "program": "dft", "energy_above_hull_meV_per_atom": 31, "magnetic_order": "none"}, "notes_on_the_results": {"notes": ["ε∞ is 20.31 and ε₀ is 33.1, and 1/ε∞ − 1/ε₀, as a mean over directions, is 0.0189. The longitudinal polar modes that screen most lie between 34 and 59 meV.", "Electrons, at a point near k = (0.28, 0, 0): the conductivity mass is 1.3, and α uses ⟨√m⟩² = 1.4. Summed over the polar modes, α is 0.37, and with a mean phonon of 47 meV the length √(ħ/2mω) is 7.6 Å. The polaron is bound by 17.8 meV, and its mass is 1.4. With the band's anisotropy, the coupling is taken to add to the polaron's mass as α = 0.42 would in a round band. By direction and band, the masses run from about 0.89 to 2.9 or more, so one mass stands for them only roughly.", "Holes, at a point near k = (0.21, 0, 0.48): the conductivity mass is 2.1, and α uses ⟨√m⟩² = 2.0, over 2 bands. Summed over the polar modes, α is 0.46, and with a mean phonon of 47 meV the length √(ħ/2mω) is 6.3 Å. The polaron is bound by 21.7 meV, and its mass is 2.3. By direction and band, the masses run from about 0.88 to 4.4 or more, so one mass stands for them only roughly. None of these numbers for the holes counts as a value, since in r²SCAN another valley at the zone-boundary point k = (0.5, 0.5, 0.5), or a flat stretch of the band, lies within 0.05 eV of their edge, and the model leaves that out.", "With so narrow a calculated gap, ε∞ and a light band's mass can be far off, and the polarons' values with them.", "The remaining notes are on the crystal's structure and ground state.", "At its size, the gap in r²SCAN is typically 20 to 40% too narrow, by our tests, and can be under half the real one."]}, "run_times": {"this_property": ["r²SCAN DFPT Γ-point phonons, permittivity and Born charges with their ground state (6 atoms, 480 k-points, further k-points of its own for the field's response): 65 s on 16 vCPUs (Intel Xeon).", "r²SCAN single point with band energies, 6 runs (6 atoms, 270 k-points): from 10 s (bands at 1 k-point) to 24 s (bands at 197 k-points) on 4 vCPUs (Intel Xeon), summing to 91 s.", "Together these used 23 vCPU-minutes."]}}